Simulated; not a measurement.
{"formula": "RuGa2", "space_group": "Fddd", "property": "shifts of the vibrations at Γ with pressure", "method": {"name": "harmonic modes at Γ, from force constants by perturbation theory in r²SCAN, in cells with 1% less and more volume, with the shape and atoms relaxed", "program": "The DFT code, with our own scripts for the modes and their slopes", "known_error": "In our tests on 14 insulators without moments, half of 62 measured slopes, all under 10 cm⁻¹ per GPa, were met within 0.4, and nine in ten within 1.1."}, "notes": ["A Grüneisen parameter is −d ln ν/d ln V, and a slope is that times the frequency over the bulk modulus, both at zero pressure and 0 K.", "In our tests, two codes' Grüneisen parameters differed by up to 0.15 for lines above 170 cm⁻¹, and mostly by up to 0.4 for those from 90 to 150, and none under 90 was compared. For a line near 90 cm⁻¹ that pressure softens fast, they were −5.9 and −4.4.", "Polar modes are taken at their transverse frequencies.", "The remaining notes are on the crystal's structure and ground state.", "In an intermetallic compound, boride, carbide or silicide of a transition metal, the gap in r²SCAN can be too wide as well as too narrow."], "values": {"highest_mode_slope_cm-1_per_GPa": 2.6, "highest_mode_gruneisen_parameter": 1.56, "least_gruneisen_parameter_of_modes_from_50_cm-1": 1.22, "modes": [{"frequency_cm-1": 79, "symmetry": "B3u", "allowed_in": "infrared", "gruneisen_parameter": 3.6, "slope_cm-1_per_GPa": 1.6, "kinetic_energy_and_motion": "Ga 76%, Ru 24%"}, {"frequency_cm-1": 128, "symmetry": "B2g", "allowed_in": "Raman", "gruneisen_parameter": 1.7, "slope_cm-1_per_GPa": 1.2, "kinetic_energy_and_motion": "Ga 100%"}, {"frequency_cm-1": 138, "symmetry": "B3g", "allowed_in": "Raman", "gruneisen_parameter": 3.3, "slope_cm-1_per_GPa": 2.6, "kinetic_energy_and_motion": "Ga 86%"}, {"frequency_cm-1": 160, "symmetry": "B2u", "allowed_in": "infrared", "gruneisen_parameter": 3.0, "slope_cm-1_per_GPa": 2.7, "kinetic_energy_and_motion": "Ru 58%, Ga 42%"}, {"frequency_cm-1": 166, "symmetry": "B1u", "allowed_in": "infrared", "gruneisen_parameter": 1.6, "slope_cm-1_per_GPa": 1.5, "kinetic_energy_and_motion": "Ga 76%, Ru 24%"}, {"frequency_cm-1": 181, "symmetry": "B1g", "allowed_in": "Raman", "gruneisen_parameter": 1.22, "slope_cm-1_per_GPa": 1.2, "kinetic_energy_and_motion": "Ga 51%, Ru 49%"}, {"frequency_cm-1": 182, "symmetry": "Ag", "allowed_in": "Raman", "gruneisen_parameter": 2.4, "slope_cm-1_per_GPa": 2.5, "kinetic_energy_and_motion": "Ga 100%"}, {"frequency_cm-1": 183, "symmetry": "B3g", "allowed_in": "Raman", "gruneisen_parameter": 1.36, "slope_cm-1_per_GPa": 1.4, "kinetic_energy_and_motion": "Ru 81%, Ga 19%"}, {"frequency_cm-1": 202, "symmetry": "Au", "allowed_in": "neither Raman nor infrared", "gruneisen_parameter": 2.25, "slope_cm-1_per_GPa": 2.6, "kinetic_energy_and_motion": "Ga 100%"}, {"frequency_cm-1": 220, "symmetry": "B3u", "allowed_in": "infrared", "gruneisen_parameter": 2.1, "slope_cm-1_per_GPa": 2.6, "kinetic_energy_and_motion": "Ga 66%, Ru 34%"}, {"frequency_cm-1": 224, "symmetry": "B2g", "allowed_in": "Raman", "gruneisen_parameter": 1.74, "slope_cm-1_per_GPa": 2.2, "kinetic_energy_and_motion": "Ru 100%"}, {"frequency_cm-1": 248, "symmetry": "B3g", "allowed_in": "Raman", "gruneisen_parameter": 1.5, "slope_cm-1_per_GPa": 2.1, "kinetic_energy_and_motion": "Ga 95%"}, {"frequency_cm-1": 248, "symmetry": "B1g", "allowed_in": "Raman", "gruneisen_parameter": 1.67, "slope_cm-1_per_GPa": 2.4, "kinetic_energy_and_motion": "Ga 73%, Ru 27%"}, {"frequency_cm-1": 264, "symmetry": "B1u", "allowed_in": "infrared", "gruneisen_parameter": 1.61, "slope_cm-1_per_GPa": 2.4, "kinetic_energy_and_motion": "Ga 66%, Ru 34%"}, {"frequency_cm-1": 292, "symmetry": "B1g", "allowed_in": "Raman", "gruneisen_parameter": 1.56, "slope_cm-1_per_GPa": 2.6, "kinetic_energy_and_motion": "Ga 76%, Ru 24%"}], "bulk_modulus_GPa": 176, "percent_change_of_axes_for_1_percent_of_volume": {"a": 0.35, "b": 0.45, "c": 0.2}}, "structure": {"origin_choice": 2, "cell": {"a": 4.726, "b": 8.186, "c": 8.682}, "sites": [["Ru", "8a", 0.125, 0.125, 0.125], ["Ga", "16f", 0.125, 0.4556, 0.125]], "relaxed_in": "r²SCAN", "starting_structure": "a calculated one from the Materials Project"}, "ground_state": {"method": "r²SCAN", "program": "dft", "energy_above_hull_meV_per_atom": 0, "magnetic_order": "none"}, "notes_on_the_results": {"notes": ["A separate calculation of its harmonic spectrum, by frozen waves, found no imaginary mode at its own wavevectors."]}, "run_times": {"this_property": ["r²SCAN relaxation in a fixed cell, 6 runs (6 atoms, 8×8×8 k-mesh): from 8 s (1 step) to 13 s (3 steps) on 4 vCPUs (AMD EPYC), summing to 60 s.", "r²SCAN DFPT Γ-point phonons with their ground state, 3 runs (6 atoms, 256 k-points): 14 to 18 s each on 16 vCPUs (AMD EPYC), summing to 47 s.", "Together these used 17 vCPU-minutes."]}}